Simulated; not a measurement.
{"formula": "Tl2ZrSe3", "space_group": "P2_1/m", "property": "large polarons", "method": {"name": "r²SCAN+rVV10, by Fröhlich's model and Feynman's solution of it, from the band masses, the Born charges and the vibrations at Γ, with the response to a field in r²SCAN", "program": "dft", "known_error": "In our tests on six simple semiconductors and halides, the electrons' coupling lay within 20% of the value that follows from measurements in five (listed by Devreese, arXiv:cond-mat/0004497) and was half of it in CuCl (whose measured phonon we took from memory), and holes, edges of d or f bands and compounds of Pb, Bi or Po weren't tested."}, "notes": ["Spin–orbit coupling is left out. Where an edge is made of the levels of Tl or Se, other than s levels, it can change that carrier's mass severalfold, and the other values change with the mass.", "Masses are in electron masses, at the polar phonons' energy from each band edge, and α is the Fröhlich coupling. The model leaves out short-range forces, which can trap a carrier whatever its α.", "Here k is in the reciprocal vectors of the cell that is given.", "The remaining notes are on the crystal's structure and ground state.", "Without spin–orbit coupling, a narrow gap in r²SCAN+rVV10 of a compound of Sb, Te, Hg or Tl can be too wide as well as too narrow."], "caution": "Some of these results are doubtful; see the notes after them.", "structure": {"cell": {"a": 8.101, "b": 3.915, "c": 10.643, "beta": 96.83}, "sites": [["Tl", "2e", 0.0659, 0.25, 0.1581], ["Tl", "2e", 0.7487, 0.25, 0.5036], ["Zr", "2e", 0.4085, 0.25, 0.8335], ["Se", "2e", 0.1279, 0.25, 0.6887], ["Se", "2e", 0.4504, 0.25, 0.2912], ["Se", "2e", 0.6946, 0.25, 0.0134]], "relaxed_in": "r²SCAN+rVV10", "starting_structure": "a calculated one from the Materials Cloud three-dimensional crystals database, as copied in the data set Massive Atomic Diversity"}, "values": {"electron_frohlich_coupling": 1.73, "electron_polaron_binding_meV": 35, "electron_polaron_mass_m_e": 1.2, "hole_frohlich_coupling": 1.07, "hole_polaron_binding_meV": 22, "hole_polaron_mass_m_e": 0.41, "mean_longitudinal_polar_phonon_meV": 20}, "ground_state": {"method": "r²SCAN+rVV10", "program": "dft", "energy_above_hull_meV_per_atom": 0, "magnetic_order": "none"}, "notes_on_the_results": {"notes": ["ε∞ is 9.96 and ε₀ is 28.3, and 1/ε∞ − 1/ε₀, as a mean over directions, is 0.0647. The longitudinal polar modes that screen most lie between 10 and 30 meV.", "Electrons, at a point near k = (0.25, 0, 0.32): the conductivity mass is 0.79, and α uses ⟨√m⟩² = 1.0. Summed over the polar modes, α is 1.73, and with a mean phonon of 20 meV the length √(ħ/2mω) is 13.9 Å. The polaron is bound by 34.9 meV, and its mass is 1.2. With the band's anisotropy, the coupling is taken to add to the polaron's mass as α = 2.24 would in a round band. By direction and band, the masses run from about 0.40 to 5.4 or more, so one mass stands for them only roughly. At the zone-boundary point k = (0.5, 0, −0.5) the conduction bands are within 0.04 eV of this edge, which a parabola with that conductivity mass wouldn't be, so the electrons' values are rough.", "Holes, at the zone-boundary point k = (0.5, 0, −0.5): the conductivity mass is 0.32, and α uses ⟨√m⟩² = 0.40. Summed over the polar modes, α is 1.07, and with a mean phonon of 21 meV the length √(ħ/2mω) is 21.6 Å. The polaron is bound by 22.4 meV, and its mass is 0.41. With the band's anisotropy, the coupling is taken to add to the polaron's mass as α = 1.41 would in a round band. By direction and band, the masses run from about 0.14 to 0.96 or more, so one mass stands for them only roughly.", "With so narrow a calculated gap, ε∞ and a light band's mass can be far off, and the polarons' values with them."]}, "run_times": {"this_property": ["r²SCAN+rVV10 finite-difference Γ-point phonons with their ground state (12 atoms, 120 k-points): 2.8 min on 16 vCPUs (AMD EPYC).", "r²SCAN DFPT permittivity and Born charges with their ground state (12 atoms, 120 k-points, further k-points of its own for the field's response): 3.1 min on 16 vCPUs (Intel Xeon).", "r²SCAN+rVV10 single point with band energies, 2 runs (12 atoms, 72 k-points): 22 s (bands at 105 k-points) and 38 s (bands at 197 k-points) on 16 vCPUs (Intel Xeon).", "r²SCAN+rVV10 single point with band energies (12 atoms, 72 k-points, bands at 1 k-point): 26 s on 4 vCPUs (Intel Xeon).", "Together these used 1.9 vCPU-hours."]}}